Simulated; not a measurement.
{"formula": "C18H20N4O4", "space_group": "P1", "property": "electric field gradients and quadrupole couplings", "method": {"name": "r²SCAN+rVV10", "program": "dft", "known_error": "In our tests on 74 crystals, 83 quadrupole couplings of various elements lay typically 10% from the measured ones, and within 25% four times in five, though small ones can be far off."}, "notes": ["The gradients are for atoms at rest. Vzz is the tensor's principal value of largest size. A coupling is the size of eQVzz/h, for the isotope's tabulated quadrupole moment Q (Stone, IAEA, INDC(NDS)-0833, 2021). A site's number counts its element's sites in the structure's order.", "Our tests had no ²H, and no ¹⁴N in a molecule. Where water or a CH₃, NH₃ or NH₄ group turns, a measured coupling is an average, and can be far smaller.", "The remaining notes are on the crystal's structure and ground state.", "In a crystal of molecules, the gap in r²SCAN+rVV10 was typically 35 to 45% narrower than by G₀W₀ in our tests."], "caution": "Some of these results are doubtful; see the notes after them.", "values": {"sites": {"C1": {"Vzz_1e21_V_per_m2": 2.68, "asymmetry": 0.73}, "C2": {"Vzz_1e21_V_per_m2": 3.03, "asymmetry": 0.89}, "C3": {"Vzz_1e21_V_per_m2": 3.42, "asymmetry": 0.21}, "C4": {"Vzz_1e21_V_per_m2": 1.76, "asymmetry": 0.39}, "C5": {"Vzz_1e21_V_per_m2": 2.73, "asymmetry": 0.23}, "C6": {"Vzz_1e21_V_per_m2": 3.18, "asymmetry": 0.49}, "C7": {"Vzz_1e21_V_per_m2": 3.37, "asymmetry": 0.13}, "C8": {"Vzz_1e21_V_per_m2": 3.48, "asymmetry": 0.48}, "C9": {"Vzz_1e21_V_per_m2": 2.99, "asymmetry": 0.16}, "C10": {"Vzz_1e21_V_per_m2": 2.18, "asymmetry": 0.67}, "C11": {"Vzz_1e21_V_per_m2": 2.81, "asymmetry": 0.6}, "C12": {"Vzz_1e21_V_per_m2": 3.78, "asymmetry": 0.46}, "C13": {"Vzz_1e21_V_per_m2": 3.49, "asymmetry": 0.01}, "C14": {"Vzz_1e21_V_per_m2": 1.1, "asymmetry": 0.33}, "C15": {"Vzz_1e21_V_per_m2": 3.04, "asymmetry": 0.13}, "C16": {"Vzz_1e21_V_per_m2": 3.13, "asymmetry": 0.06}, "C17": {"Vzz_1e21_V_per_m2": 3.51, "asymmetry": 0.26}, "C18": {"Vzz_1e21_V_per_m2": 1.65, "asymmetry": 0.57}, "H1": {"Vzz_1e21_V_per_m2": 2.61, "asymmetry": 0.05, "isotope": "2H", "quadrupole_coupling_size_MHz": 0.18, "highest_NQR_line_MHz": 0.137}, "H2": {"Vzz_1e21_V_per_m2": 3.32, "asymmetry": 0.18, "isotope": "2H", "quadrupole_coupling_size_MHz": 0.229, "highest_NQR_line_MHz": 0.182}, "H3": {"Vzz_1e21_V_per_m2": 2.85, "asymmetry": 0.05, "isotope": "2H", "quadrupole_coupling_size_MHz": 0.197, "highest_NQR_line_MHz": 0.15}, "H4": {"Vzz_1e21_V_per_m2": 2.68, "asymmetry": 0.05, "isotope": "2H", "quadrupole_coupling_size_MHz": 0.186, "highest_NQR_line_MHz": 0.141}, "H5": {"Vzz_1e21_V_per_m2": 2.9, "asymmetry": 0.06, "isotope": "2H", "quadrupole_coupling_size_MHz": 0.2, "highest_NQR_line_MHz": 0.153}, "H6": {"Vzz_1e21_V_per_m2": 2.69, "asymmetry": 0.05, "isotope": "2H", "quadrupole_coupling_size_MHz": 0.186, "highest_NQR_line_MHz": 0.142}, "H7": {"Vzz_1e21_V_per_m2": 2.84, "asymmetry": 0.03, "isotope": "2H", "quadrupole_coupling_size_MHz": 0.196, "highest_NQR_line_MHz": 0.149}, "H8": {"Vzz_1e21_V_per_m2": 2.93, "asymmetry": 0.09, "isotope": "2H", "quadrupole_coupling_size_MHz": 0.203, "highest_NQR_line_MHz": 0.156}, "H9": {"Vzz_1e21_V_per_m2": 2.69, "asymmetry": 0.06, "isotope": "2H", "quadrupole_coupling_size_MHz": 0.186, "highest_NQR_line_MHz": 0.143}, "H10": {"Vzz_1e21_V_per_m2": 2.68, "asymmetry": 0.05, "isotope": "2H", "quadrupole_coupling_size_MHz": 0.185, "highest_NQR_line_MHz": 0.141}, "H11": {"Vzz_1e21_V_per_m2": 2.82, "asymmetry": 0.03, "isotope": "2H", "quadrupole_coupling_size_MHz": 0.195, "highest_NQR_line_MHz": 0.148}, "H12": {"Vzz_1e21_V_per_m2": 2.81, "asymmetry": 0.05, "isotope": "2H", "quadrupole_coupling_size_MHz": 0.194, "highest_NQR_line_MHz": 0.148}, "H13": {"Vzz_1e21_V_per_m2": 2.84, "asymmetry": 0.03, "isotope": "2H", "quadrupole_coupling_size_MHz": 0.196, "highest_NQR_line_MHz": 0.149}, "H14": {"Vzz_1e21_V_per_m2": 2.84, "asymmetry": 0.03, "isotope": "2H", "quadrupole_coupling_size_MHz": 0.196, "highest_NQR_line_MHz": 0.149}, "H15": {"Vzz_1e21_V_per_m2": 2.88, "asymmetry": 0.08, "isotope": "2H", "quadrupole_coupling_size_MHz": 0.199, "highest_NQR_line_MHz": 0.154}, "H16": {"Vzz_1e21_V_per_m2": 3.2, "asymmetry": 0.19, "isotope": "2H", "quadrupole_coupling_size_MHz": 0.221, "highest_NQR_line_MHz": 0.176}, "H17": {"Vzz_1e21_V_per_m2": 2.81, "asymmetry": 0.07, "isotope": "2H", "quadrupole_coupling_size_MHz": 0.194, "highest_NQR_line_MHz": 0.149}, "H18": {"Vzz_1e21_V_per_m2": 2.86, "asymmetry": 0.03, "isotope": "2H", "quadrupole_coupling_size_MHz": 0.197, "highest_NQR_line_MHz": 0.149}, "H19": {"Vzz_1e21_V_per_m2": 3.08, "asymmetry": 0.24, "isotope": "2H", "quadrupole_coupling_size_MHz": 0.213, "highest_NQR_line_MHz": 0.173}, "H20": {"Vzz_1e21_V_per_m2": 2.84, "asymmetry": 0.05, "isotope": "2H", "quadrupole_coupling_size_MHz": 0.197, "highest_NQR_line_MHz": 0.15}, "O1": {"Vzz_1e21_V_per_m2": -14.7, "asymmetry": 0.34, "isotope": "17O", "quadrupole_coupling_size_MHz": 9.09, "highest_NQR_line_MHz": 2.67}, "O2": {"Vzz_1e21_V_per_m2": -21.4, "asymmetry": 0.82, "isotope": "17O", "quadrupole_coupling_size_MHz": 13.3, "highest_NQR_line_MHz": 3.61}, "O3": {"Vzz_1e21_V_per_m2": -13.8, "asymmetry": 0.47, "isotope": "17O", "quadrupole_coupling_size_MHz": 8.57, "highest_NQR_line_MHz": 2.47}, "O4": {"Vzz_1e21_V_per_m2": -21.8, "asymmetry": 0.79, "isotope": "17O", "quadrupole_coupling_size_MHz": 13.5, "highest_NQR_line_MHz": 3.69}, "N1": {"Vzz_1e21_V_per_m2": -8.24, "asymmetry": 0.34, "Vzz_axis": "at 86° to the line to its nearest atom, an H", "isotope": "14N", "quadrupole_coupling_size_MHz": 4.07, "highest_NQR_line_MHz": 3.39}, "N2": {"Vzz_1e21_V_per_m2": -6.71, "asymmetry": 0.3, "Vzz_axis": "at 86° to the line to its nearest atom, an H", "isotope": "14N", "quadrupole_coupling_size_MHz": 3.31, "highest_NQR_line_MHz": 2.74}, "N3": {"Vzz_1e21_V_per_m2": -7.48, "asymmetry": 0.31, "Vzz_axis": "along b", "isotope": "14N", "quadrupole_coupling_size_MHz": 3.7, "highest_NQR_line_MHz": 3.06}, "N4": {"Vzz_1e21_V_per_m2": -2.21, "asymmetry": 0.49, "Vzz_axis": "at 61° to its shortest bond (to O)", "isotope": "14N", "quadrupole_coupling_size_MHz": 1.09, "highest_NQR_line_MHz": 0.953}}}, "structure": {"cell": {"a": 5.161, "b": 7.648, "c": 10.388, "alpha": 81.66, "beta": 81.84, "gamma": 89.24}, "sites": [["C", "1a", 0, 0, 0], ["C", "1a", 0.0248, 0.9344, 0.2693], ["C", "1a", 0.2009, 0.0764, 0.0506], ["C", "1a", 0.2124, 0.0448, 0.1835], ["C", "1a", 0.2349, 0.9502, 0.4686], ["C", "1a", 0.2306, 0.8266, 0.5981], ["C", "1a", 0.3129, 0.5662, 0.0753], ["C", "1a", 0.3722, 0.4313, 0.2994], ["C", "1a", 0.3934, 0.6037, 0.941], ["C", "1a", 0.4684, 0.4633, 0.1559], ["C", "1a", 0.4864, 0.3775, 0.5225], ["C", "1a", 0.4904, 0.5648, 0.557], ["C", "1a", 0.6283, 0.5363, 0.8858], ["C", "1a", 0.6745, 0.2584, 0.5926], ["C", "1a", 0.7032, 0.3946, 0.1003], ["C", "1a", 0.7809, 0.4303, 0.9654], ["C", "1a", 0.8123, 0.8901, 0.0826], ["C", "1a", 0.8248, 0.8577, 0.2148], ["H", "1a", 0.0451, 0.8398, 0.6607], ["H", "1a", 0.095, 0.5792, 0.5648], ["H", "1a", 0.1308, 0.6174, 0.1198], ["H", "1a", 0.2087, 0.0859, 0.4898], ["H", "1a", 0.2731, 0.6861, 0.8795], ["H", "1a", 0.2877, 0.325, 0.5478], ["H", "1a", 0.3456, 0.1602, -0.0149], ["H", "1a", 0.368, 0.1043, 0.2222], ["H", "1a", 0.3892, 0.8625, 0.6485], ["H", "1a", 0.4253, 0.9436, 0.4078], ["H", "1a", 0.6192, 0.2464, 0.6986], ["H", "1a", 0.6935, 0.5675, 0.7812], ["H", "1a", 0.6605, 0.831, 0.0409], ["H", "1a", 0.6712, 0.1262, 0.565], ["H", "1a", 0.6831, 0.7696, 0.279], ["H", "1a", 0.7495, 0.4086, 0.3446], ["H", "1a", 0.8253, 0.3121, 0.1608], ["H", "1a", 0.8734, 0.3104, 0.5666], ["H", "1a", 0.89, 0.8149, 0.453], ["H", "1a", 0.9629, 0.3772, 0.922], ["O", "1a", 0.1368, 0.4403, 0.3426], ["O", "1a", 0.1449, 0.1335, 0.7894], ["O", "1a", 0.7009, 0.6397, 0.5603], ["O", "1a", 0.8008, 0.9632, 0.8221], ["N", "1a", 0.0291, 0.8997, 0.3998], ["N", "1a", 0.2587, 0.6425, 0.5784], ["N", "1a", 0.5557, 0.3923, 0.3801], ["N", "1a", 0.9812, 0.0343, 0.8629]], "relaxed_in": "r²SCAN+rVV10", "starting_structure": "a measured one from the Crystallography Open Database"}, "ground_state": {"method": "r²SCAN+rVV10", "program": "dft", "energy_above_hull_meV_per_atom": 228, "magnetic_order": "none"}, "notes_on_the_results": {"notes": ["By Löwdin's projections, N1's p orbital along the axis of Vzz holds 1.62 electrons, and the two across it 1.23 each on average; N2's p orbital along the axis of Vzz holds 1.58 electrons, and the two across it 1.24 each on average; N3's p orbital along the axis of Vzz holds 1.61 electrons, and the two across it 1.23 each on average. These counts move charge from anions to cations, so they compare only between sites with like neighbours, and to about 0.03 electron. In our tests such counts followed large changes of a gradient, but not always those of about 10%.", "Where the asymmetry is near 1, Vzz's sign and axis say little.", "The remaining notes are on the crystal's structure and ground state.", "Its volume ends 6% smaller than in the measured structure from which it began. The calculation leaves out thermal and zero-point expansion."]}, "run_times": {"this_property": ["r²SCAN+rVV10 single point with electric field gradients (46 atoms, 96 k-points): 26 s on 16 vCPUs (AMD EPYC).", "r²SCAN+rVV10 single point (46 atoms, 96 k-points): 44 s on 16 vCPUs (AMD EPYC).", "Together these used 19 vCPU-minutes."]}}